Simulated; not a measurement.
{"formula": "Ba2UCmO6", "space_group": "Fm-3m", "property": "magnetic ground state among collinear orders", "method": {"name": "r²SCAN+U (U = 1 eV on uranium)", "program": "dft", "known_error": "On oxides and halides of Ce and uranium we have tested it on only two measured magnets, which are too few to give its error."}, "notes": ["The moments are spins alone, and a site's is that within a sphere whose radius is about 0.4 of its atom's shortest bond.", "The values with spin–orbit coupling rest on a further run, with no atom moved and the spins started along c. All the others leave it out. A small change in an actinide's spin doesn't show that the coupling matters little.", "Nearly all the compounds of Cm from which the hull is built are copies of like elements' compounds, so a missing competing phase is likelier than usual.", "The moments on uranium are the spins alone, without the orbital moment, which opposes the spin and is usually as large or larger. The real moments on uranium, and their order, may be quite different, or they may vanish.", "In our tests on UO₂, CeO₂ and CeF₃, the gap in r²SCAN+U was about 1 to 3 eV too narrow (against the measured gaps in Chen and Kaltsoyannis, J. Phys. Chem. C 126, 11426, 2022; Lukens et al., Chemical Science, 2023; and Itoh et al., Journal of Luminescence, 2009).", "With spin–orbit coupling a gap in r²SCAN+U is usually too narrow, so it needn't be nearer the real one than the gap without."], "caution": "Some of these results are doubtful; see the notes after them.", "structure": {"cell": {"a": 8.878}, "sites": [["Ba", "8c", 0.25, 0.25, 0.25], ["U", "4a", 0, 0, 0], ["Cm", "4b", 0.5, 0.5, 0.5], ["O", "24e", 0.2416, 0, 0]], "relaxed_in": "r²SCAN+U (U = 1 eV on uranium)", "starting_structure": "a guess, made by putting other elements into another crystal's structure, with its cell estimated from like compounds, by learned potentials and a fit to DFT's volumes"}, "values": {"magnetic_order": "ferromagnetic", "kind_of_order_is_decided_in_this_method": true, "net_moment_μB_per_formula_unit": 8.0, "magnetisation_T": 0.53, "site_moments_μB": {"U": 0.94, "Cm": 6.27}, "with_spin_orbit": {"sizes_of_spin_moments_μB": {"U": 0.88, "Cm": 6.08}, "net_spin_moment_μB_per_formula_unit": 7.77}, "without_it_on_the_same_k_points": {"sizes_of_spin_moments_μB": {"U": 0.94, "Cm": 6.27}, "net_spin_moment_μB_per_formula_unit": 8.0}, "list_of_orders": [{"order": "parallel spins", "energy_meV_per_magnetic_atom": 0}, {"order": "spins opposed in 1/4 of the Cm–U pairs at 4.44 Å", "energy_meV_per_magnetic_atom": 4.6}, {"order": "spins opposed in 1/3 of the Cm–U pairs at 4.44 Å", "energy_meV_per_magnetic_atom": 5.8}, {"order": "spins opposed in half of the Cm–U pairs at 4.44 Å", "energy_meV_per_magnetic_atom": 9.4}, {"order": "Cm opposed to U (spins opposed in all of the Cm–U pairs at 4.44 Å)", "energy_meV_per_magnetic_atom": 21}]}, "ground_state": {"method": "r²SCAN+U", "program": "dft", "energy_above_hull_meV_per_atom": 0}, "notes_on_the_results": {"notes": ["By their coarse meshes of k-points, the list's energies can be several meV off.", "One compound that might be among its lowest competing phases, Ba₁₇U₁₁O₄₂ (from the Materials Project, space group P-1, with 70 atoms in its primitive cell), went uncalculated, so the energy above the hull may be too low.", "The pairs that O bridges at over 140° are Cm–O–U at 4.44 Å (180°).", "This is the lowest state found from seven collinear starts. The list's distances and energies, per U or Cm atom, are from rougher runs with fewer k-points, on the structure relaxed from parallel spins. With the full k-points, and relaxed only where that promised a gain, the best other state of short period (spins opposed in 1/3 of the pairs at 4.44 Å) lies 5.9 meV per U or Cm atom higher. An order that turns over less often, as with two layers up and two down, or unevenly, as with one spin in four, lies closer to parallel spins, at +4.6 meV per U or Cm atom in the rougher runs, but isn't counted as the best other state. The list leaves out further states, from +12.8 up.", "The electrons with a U may settle in several states, and this is the lowest that a search found in this cell."]}}